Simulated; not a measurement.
{"formula": "ZrMn6Sn6", "space_group": "P6/mmm", "property": "Mössbauer parameters", "of": {"nucleus": "119Sn"}, "method": {"name": "r²SCAN", "program": "dft", "known_error": "In our tests its isomer shifts missed 27 measured ones by 0.12 mm/s on average, and its splittings were typically a quarter off, and too large for tin(II)."}, "notes": ["The parameters are for atoms at rest. Velocities are for the γ ray of 23.87 keV. The splitting has the sign of eQVzz, for the excited level's tabulated quadrupole moment Q of −132 mb (Stone, IAEA, INDC(NDS)-0833, 2021). A site's number counts its element's sites in the structure's order.", "The hyperfine field rests on the calculated magnetic order, leaves out its orbital and dipolar parts, and isn't given as a value. At Sb in Pd₂MnSb it was 15% too large (Phys. Rev. C 13, OSTI 7362589).", "The isomer shift is against CaSnO₃ or SnO₂, from the density at the nucleus by a straight line that is fitted to the measured shifts of 27 sites. How well it ranks similar crystals hasn't been tested.", "Spin–orbit coupling is left out, which can move the gradients at and beside Sn. In our tests it moved some heavy elements' by next to nothing, and Bi's in Bi₂Se₃ by over half.", "The gradients are those of the magnetic state, whose order, uneven filling of the orbitals or slight distortion can give a site a gradient or an asymmetry that the structure's symmetry forbids.", "The remaining notes are on the crystal's structure and ground state.", "r²SCAN can give a metal moments that are too large, or that the real one lacks, and can choose the wrong order.", "r²SCAN's large moments on Mn made several metals' volumes over 5% too large in our tests."], "structure": {"cell": {"a": 5.562, "c": 9.138}, "sites": [["Zr", "1a", 0, 0, 0], ["Mn", "6i", 0.5, 0, 0.2453], ["Sn", "2c", "1/3", "2/3", 0], ["Sn", "2d", "1/3", "2/3", 0.5], ["Sn", "2e", 0, 0, 0.3286]], "relaxed_in": "r²SCAN", "starting_structure": "a calculated one from the Materials Project"}, "values": {"sites": {"Sn1": {"isomer_shift_mm_per_s": 1.63, "quadrupole_splitting_mm_per_s": 0.86, "Vzz_1e21_V_per_m2": -10.3, "asymmetry": 0, "Vzz_axis": "along c", "contact_hyperfine_field_T": null}, "Sn2": {"isomer_shift_mm_per_s": 1.99, "quadrupole_splitting_mm_per_s": 1.49, "Vzz_1e21_V_per_m2": -18.0, "asymmetry": 0, "Vzz_axis": "along c", "contact_hyperfine_field_T": null}, "Sn3": {"isomer_shift_mm_per_s": 1.9, "quadrupole_splitting_mm_per_s": -0.09, "Vzz_1e21_V_per_m2": 1.12, "asymmetry": 0, "Vzz_axis": "along c (along its bonds to Sn and Zr)", "contact_hyperfine_field_T": null}}, "mean_isomer_shift_mm_per_s": 1.84}, "ground_state": {"method": "r²SCAN", "program": "dft", "energy_above_hull_meV_per_atom": 7, "magnetic_order": "antiferromagnetic"}, "notes_on_the_results": {"notes": ["At Sn1 the calculation gives a contact hyperfine field of zero.", "At Sn2 the calculation gives a contact hyperfine field of size 24.2 T.", "At Sn3, a coarser mesh of k-points changes the quadrupole splitting by 0.01 mm/s.", "At Sn3 the calculation gives a contact hyperfine field of size 18.9 T.", "By Löwdin's projections, Sn1's valence shell holds 1.43 s and 3.24 p electrons, of which the p orbital along the axis of Vzz holds 1.19 electrons, and the two across it 1.03 each on average; Sn2's valence shell holds 1.54 s and 2.91 p electrons, of which the p orbital along the axis of Vzz holds 1.18 electrons, and the two across it 0.87 each on average; Sn3's valence shell holds 1.53 s and 3.08 p electrons, of which the p orbital along the axis of Vzz holds 0.98 electrons, and the two across it 1.05 each on average. These counts move charge from anions to cations, so they compare only between sites with like neighbours, and to about 0.03 electron. In our tests such counts followed large changes of a gradient, but not always those of about 10%. In a few test crystals an s electron was worth about +3.6 mm/s of shift, and a p electron −0.4."]}, "run_times": {"this_property": ["r²SCAN single point with electric field gradients, 2 runs (26 atoms, spin-polarised): 61 s (243 k-points) and 61 s (192 k-points) on 16 vCPUs (AMD EPYC).", "r²SCAN single point (26 atoms, 243 k-points, spin-polarised): 81 s on 16 vCPUs (AMD EPYC).", "Together these used 54 vCPU-minutes."]}}